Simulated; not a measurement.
{"formula": "MgZrAu", "space_group": "P6_3/mmc", "property": "relaxed structure and formation energy", "method": {"name": "r²SCAN", "program": "our DFT code", "known_error": "On alloys and other crystals with few anions or none in our tests, it missed measured formation enthalpies by 0.05 eV per atom and volumes by 1.5% on average. Its competing phases and elements may have used any of our builds. Put on one zero, their energies agreed within 0.13 meV per atom in nine of ten, but about one magnetic run in fifty ended in another state."}, "notes": ["A learned potential took the relaxation's first steps, and DFT finished it. No distortion of lower symmetry was looked for, except any that an order of spins or orbitals brings, so the crystal may be unstable against one.", "The values with spin–orbit coupling rest on a further run, with no atom moved. All the others leave it out. In our tests on six compounds, our DFT code and VASP differed by 0.01 eV per atom on average in the coupling's effect on the formation energy.", "The hull is built from a list of measured and predicted phases of these elements, in the same method. Most of those were relaxed by a learned potential and then loosely by DFT, which in a few left the potential's cell as it was.", "In our tests the cohesive energies of 22 transition metals missed by 0.4 eV per atom on average, and a compound carries its elements' errors in proportion.", "The states at the Fermi level are averaged over about 0.1 eV.", "The formation energy is relative to hcp Mg, ω-Zr (lower in r²SCAN than its usual form) and fcc Au."], "structure": {"cell": {"a": 4.819, "c": 5.885}, "sites": [["Mg", "2a", 0, 0, 0], ["Zr", "2c", "1/3", "2/3", 0.25], ["Au", "2d", "1/3", "2/3", 0.75]], "relaxed_in": "r²SCAN", "before_relaxation": {"source": "a guess, made by putting other elements into another crystal's structure, and relaxing or resizing it with learned potentials", "space_group": "Pnma", "cell": {"a": 5.95, "b": 4.81, "c": 8.336}, "sites": [["Mg", "4c", 0.0036, 0.25, 0.2429], ["Zr", "4c", 0.239, 0.25, 0.5834], ["Au", "4c", 0.2455, 0.25, 0.9166]]}}, "values": {"formation_energy_eV_per_atom": -0.51, "energy_above_hull_meV_per_atom": 0, "cohesive_energy_eV_per_atom": 4.12, "band_gap_eV": 0.0, "states_at_fermi_level_per_eV_per_atom": 0.58, "unenhanced_sommerfeld_coefficient_mJ_per_K2_per_mol_of_atoms": 1.37, "density_g_per_cm3": 8.77, "volume_Å3_per_atom": 19.72, "magnetic_order": "none", "formation_energy_with_spin_orbit_eV_per_atom": -0.547, "band_gap_with_spin_orbit_eV": 0.0, "states_at_fermi_level_with_spin_orbit_per_eV_per_atom": 0.5, "dimensions_of_bonding": 3, "is_polar": false, "nearest_neighbours_Å": {"Zr–Au": 2.78, "Mg–Mg": 2.94}, "neighbours": {"Mg": "2 Mg at 2.94 Å, 6 Au at 3.15 Å and 6 Zr at 3.15 Å", "Zr": "5 Au (3 at 2.78 and 2 at 2.94 Å) and 6 Mg at 3.15 Å", "Au": "5 Zr (3 at 2.78 and 2 at 2.94 Å) and 6 Mg at 3.15 Å"}, "lowest_mixture_of_other_formulas": [{"formula": "Mg2Zr3Au3", "space_group": "P6_3/mcm", "share_of_atoms": 0.667, "formation_energy_eV_per_atom": -0.527, "structure_is_by_analogy": true}, {"formula": "Mg3Au", "space_group": "P6_3cm", "share_of_atoms": 0.222, "formation_energy_eV_per_atom": -0.434, "structure_is_from": "the Materials Project"}, {"formula": "Zr3Au", "space_group": "Pm-3n", "share_of_atoms": 0.111, "formation_energy_eV_per_atom": -0.375, "structure_is_from": "the Materials Project"}], "energy_above_that_mixture_meV_per_atom": -21}, "notes_on_the_results": {"notes": ["The crystal's relaxation began in space group Pnma with 12 atoms in the primitive cell, and ended within 0.03 Å of the higher symmetry of space group P6_3/mmc.", "No other structure of this formula was found to lie lower.", "No lower state came from starting with parallel or opposed spins."]}, "run_times": {"relaxation_and_ground_state": ["The learned potential PET-MAD, first guess at the structure, which DFT may not use (12 atoms): 13 s on 4 vCPUs (AMD EPYC).", "Our DFT code, r²SCAN single point, 16 runs: from 5 s (6 atoms, 100 k-points, spin-polarised) to 37 s (12 atoms, 144 k-points, spin-polarised, light settings) on 4 vCPUs (AMD EPYC), summing to 4.3 min.", "Our DFT code, r²SCAN single point, 6 runs (spin-polarised, light settings): from 10 s (12 atoms, 144 k-points) to 27 s (24 atoms, 80 k-points) on 16 vCPUs (AMD EPYC), summing to 98 s.", "Our DFT code, r²SCAN relaxation, 2 runs (12 atoms): 15 s (378 k-points, 3 steps) and 18 s (180 k-points, 6 steps) on 16 vCPUs (AMD EPYC).", "Our DFT code, r²SCAN relaxation (6 atoms, 448 k-points, 3 steps): 8 s on 4 vCPUs (AMD EPYC).", "Our DFT code, r²SCAN single point with band energies (6 atoms, 448 k-points, bands at 162 k-points): 9 s on 4 vCPUs (AMD EPYC).", "Our DFT code, r²SCAN single point with density of states (6 atoms, 180 k-points, 1,440-point k-mesh for the density of states): 9 s on 4 vCPUs (AMD EPYC).", "Our DFT code, r²SCAN+SOC single point with density of states (6 atoms, 180 k-points, 1,440-point k-mesh for the density of states): 11 s on 16 vCPUs (AMD EPYC).", "Together these used 58 vCPU-minutes."]}}